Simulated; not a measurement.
{"formula": "Na3NpSb2Se6", "space_group": "C2/m", "property": "band gap", "method": {"name": "HSE06, without phonons or spin–orbit coupling", "program": "dft", "known_error": "We have no test on such magnets, and in our tests on four magnetic dioxides of actinides HSE06 missed the measured gap by 0.3 eV on average."}, "notes": ["Whether the gap is direct is judged in the zone of the magnetic cell, which is twice as large as the crystal's primitive cell and folds its bands.", "Spin–orbit coupling, which is left out, splits a partly filled f shell, and may change this gap markedly.", "The remaining notes are on the crystal's structure and ground state.", "A partly filled 5f shell has several states in r²SCAN, and a calculation can end in one that is up to 0.1 eV per atom above the lowest, with another gap and another ranking of the magnetic orders.", "The ground state's moments on neptunium are the spins alone, without the orbital moments that spin–orbit coupling brings. The real moments on neptunium, and their order, may be quite different, or they may vanish.", "r²SCAN puts the filled 5f levels of neptunium too high and the empty ones too low, so the real gap may be much wider than r²SCAN's.", "r²SCAN+rVV10 can choose the wrong magnetic order, or give one to a crystal that really has none."], "caution": "The crystal's structure or ground state is in some doubt; see the notes after the results.", "values": {"band_gap_eV": 1.99, "gap_type": "indirect, but nearly direct", "least_direct_gap_eV": 2.02, "band_gap_with_spin_orbit_eV": null}, "structure": {"cell": {"a": 7.189, "b": 12.453, "c": 7.322, "beta": 109.08}, "sites": [["Na", "2a", 0, 0, 0], ["Na", "4g", 0, 0.3313, 0], ["Np", "2d", 0, 0.5, 0.5], ["Sb", "4h", 0, 0.1667, 0.5], ["Se", "4i", 0.2412, 0, 0.7388], ["Se", "8j", 0.2479, 0.3306, 0.7368]], "relaxed_in": "r²SCAN+rVV10", "starting_structure": "a calculated one from the Alexandria database"}, "ground_state": {"method": "r²SCAN+rVV10", "program": "dft", "energy_above_hull_meV_per_atom": 16, "band_gap_eV": 1.2, "band_gap_with_spin_orbit_eV": 0.94, "magnetic_order": "antiferromagnetic", "kind_of_order_is_decided_in_this_method": false}, "notes_on_the_results": {"notes": ["HSE06 with spin–orbit coupling isn't set up here for magnets. The change that the coupling makes in r²SCAN+rVV10 would leave a gap of 1.73 eV, but what it does to this partly filled shell there needn't hold in HSE06.", "The remaining notes are on the crystal's structure and ground state.", "The ground state's band edges weren't searched for again with spin–orbit coupling, so its gap with that may be too wide.", "Its orders lie further apart than couplings of spins could put them, mostly by their fillings of the 5f orbitals, so the order is in doubt."]}, "run_times": {"this_property": ["HSE06 single point with band energies, 2 runs (24 atoms, 12 k-points, bands at 9 k-points, spin-polarised): 13 to 17 min each on 32 vCPUs (Intel Xeon).", "PBEsol+U single point, 2 runs (24 atoms, 4 k-points, spin-polarised): 46 s to 14 min each on 4 vCPUs (Intel Xeon).", "PBEsol+U search for the lowest filling of the orbitals (24 atoms, 4 k-points, spin-polarised, light settings): 16 min on 4 vCPUs (Intel Xeon).", "Together these used 18 vCPU-hours."]}}